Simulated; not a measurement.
{"formula": "MgZrO3", "space_group": "R3c", "property": "relaxed structure and formation energy", "method": {"name": "r²SCAN", "program": "dft", "known_error": "On oxides and halides in our tests, it missed measured formation enthalpies by 0.07 eV per atom and volumes by 1% on average. Its competing phases and elements may have used any of our builds. Put on one zero, their energies agreed within 0.13 meV per atom in nine of ten, but about one magnetic run in fifty ended in another state."}, "notes": ["A learned potential took the relaxation's first steps, and DFT finished it. No distortion of lower symmetry was looked for, except any that an order of spins or orbitals brings, so the crystal may be unstable against one.", "The hull is built from a list of measured and predicted phases of these elements, in the same method. Most of those were relaxed by a learned potential and then loosely by DFT, which in a few left the potential's cell as it was.", "In our tests the cohesive energies of 22 transition metals missed by 0.4 eV per atom on average, and a compound carries its elements' errors in proportion.", "The formation energy is relative to hcp Mg, ω-Zr (lower in r²SCAN than its usual form) and O₂ molecules.", "The gap in r²SCAN is typically 20 to 30% too narrow, by our tests."], "structure": {"cell": {"a": 5.288, "c": 14.237}, "sites": [["Mg", "6a", 0, 0, 0], ["Zr", "6a", 0, 0, 0.2119], ["O", "18b", 0.0326, 0.3642, 0.2724]], "relaxed_in": "r²SCAN", "before_relaxation": {"source": "a calculated one from the Alexandria database", "space_group": "R3c", "cell": {"a": 5.348, "c": 14.42}, "sites": [["Mg", "6a", 0, 0, 0], ["Zr", "6a", 0, 0, 0.2122], ["O", "18b", 0.0326, 0.364, 0.2726]]}}, "values": {"formation_energy_eV_per_atom": -3.387, "energy_above_hull_meV_per_atom": 48, "cohesive_energy_eV_per_atom": 6.57, "band_gap_eV": 5.31, "gap_is_direct": true, "least_direct_gap_eV": 5.31, "density_g_per_cm3": 4.73, "volume_Å3_per_atom": 11.49, "magnetic_order": "none", "dimensions_of_bonding": 3, "is_polar": true, "nearest_neighbours_Å": {"Zr–O": 2.04, "Mg–O": 2.05}, "neighbours": {"Mg": "6 O (3 at 2.05 and 3 at 2.19 Å) [MgO₆ octahedron, angles 78 to 103°]", "Zr": "6 O (3 at 2.04 and 3 at 2.20 Å) [ZrO₆ octahedron, angles 78 to 103°]", "O": "2 Zr at 2.04 and 2.20 Å and 2 Mg at 2.05 and 2.19 Å"}, "shortest_distances_of_other_pairs_Å": {"Mg–Zr": 3.02, "Mg–Mg": 3.87, "Zr–Zr": 3.87}, "lowest_mixture_of_other_formulas": [{"formula": "ZrO2", "space_group": "P2_1/c", "share_of_atoms": 0.6, "formation_energy_eV_per_atom": -3.742, "structure_is_from": "the Materials Project"}, {"formula": "MgO", "space_group": "Fm-3m", "share_of_atoms": 0.4, "formation_energy_eV_per_atom": -2.973, "structure_is_from": "the Materials Project"}], "energy_above_that_mixture_meV_per_atom": 48}, "notes_on_the_results": {"notes": ["Through its 6 O, Mg shares a face with 1 Zr, edges with 3 Zr, and corners with 6 Mg (Mg–O–Mg 131°) and 3 Zr. Through its 6 O, Zr shares a face with 1 Mg, edges with 3 Mg, and corners with 3 Mg and 6 Zr (Zr–O–Zr 132°).", "Learned potentials relaxed some other structures of this formula and put them higher, and DFT didn't calculate them, so one may still be lower. The nearest are in space groups R-3, Pnma and Cmcm, and are estimated to lie about 25, 80 and 175 meV per atom higher.", "The relaxed crystal is itself among the listed phases, one from Alexandria.", "No moments survive from a start with parallel spins.", "The band gap is direct, at a point near k = (0.32, 0.29, 0.02). Here k is in the reciprocal axes of the conventional cell."]}, "run_times": {"relaxation_and_ground_state": ["The learned potential PET-MAD, first guess at the structure, which DFT may not use (10 atoms): 14 s on 4 vCPUs (Intel Xeon).", "r²SCAN single point, 2 runs (10 atoms): 6 s (7×7×7 k-mesh) and 7 s (108 k-points, spin-polarised) on 4 vCPUs.", "r²SCAN relaxation (10 atoms, 108 k-points, 5 steps): 4 s on 16 vCPUs (AMD EPYC).", "r²SCAN single point with band energies (10 atoms, 108 k-points, bands at 66 k-points): 3 s on one H100 GPU.", "r²SCAN single point with band energies, 3 runs (10 atoms, 108 k-points): from 7 s (bands at 30 k-points) to 12 s (bands at 56 k-points) on 4 vCPUs (Intel Xeon 6975P-C), summing to 26 s.", "Together these used 4.6 vCPU-minutes and 3 s of an H100."]}}